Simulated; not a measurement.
{"formula": "AgMg3(CO3)4", "space_group": "C2", "property": "phonon spectrum", "method": {"name": "harmonic phonons by finite displacements in r²SCAN", "program": "The DFT code for the forces and phonopy 4.13 for the dynamical matrices, with our own scripts for the force constants, their interpolation and the sums", "known_error": "In our tests of r²SCAN on magnetic insulators, mostly with a U, the highest optical frequency at Γ, without any longitudinal shift, was typically 1% from the measured one and at worst 35% (17 crystals), and the entropy, which lacks the spins' part, up to 22% too low (4). Those tests had phonopy's usual interpolation, and not this one, which hasn't been tested against measurement. It's least sure for the softest sound waves, which it can make too stiff or too soft, and so for the displacements, above all in layers, chains or molecules."}, "notes": ["The force constants are from frozen waves at 6 distinct wavevectors, on a superlattice that is at least 12 Å across.", "The sums over the modes are given whether or not the crystal survives to each temperature, and leave out anharmonicity, thermal expansion and the spins' part.", "An instability between the calculated wavevectors could be missed, as could a weak one to a uniform strain.", "The Debye temperature is that of a Debye spectrum with the same mean frequency, and can lie far from the usual one, which rests on the sound waves.", "Wavevectors q are in the reciprocal axes of the conventional cell. After ≡ comes the shortest equivalent one.", "The remaining notes are on the crystal's structure and ground state.", "r²SCAN can choose the wrong magnetic order, or give one to a crystal that really has none."], "caution": "Some of these results are doubtful; see the notes after them.", "values": {"has_imaginary_modes": false, "highest_frequency_cm-1": 1607, "optical_frequencies_at_gamma_cm-1": [93, 99, 106, 149, 160, 166, 170, 179, 185, 188, 197, 202, 211, 229, 230, 238, 255, 267, 273, 276, 280, 301, 311, 315, 353, 365, 366, 387, 388, 391, 397, 397, 410, 670, 672, 682, 714, 718, 718, 729, 733, 835, 847, 849, 875, 1095, 1101, 1113, 1124, 1375, 1394, 1401, 1472, 1473, 1510, 1519, 1547], "frequencies_at_zone_boundary_cm-1": {"q = (1, 0, 0) ≡ (0, 1, 0)": [67, 79, 94, 101, 141, 149, 162, 170, 175, 177, 193, 204, 209, 212, 219, 234, 235, 251, 252, 269, 283, 289, 293, 303, 305, 310, 324, 336, 338, 345, 361, 364, 372, 393, 395, 400, 676, 676, 682, 718, 719, 728, 728, 729, 836, 846, 850, 876, 1099, 1101, 1116, 1125, 1350, 1392, 1436, 1464, 1482, 1523, 1539, 1587], "q = (1/2, 1/2, 0)": [70, 75, 98, 104, 122, 139, 145, 158, 174, 186, 188, 194, 197, 211, 212, 223, 231, 233, 243, 254, 263, 280, 292, 295, 300, 309, 327, 342, 352, 358, 371, 384, 391, 395, 401, 406, 670, 677, 681, 715, 719, 723, 727, 733, 842, 844, 850, 877, 1098, 1099, 1115, 1124, 1374, 1396, 1410, 1471, 1488, 1528, 1535, 1543], "q = (0, 0, 1/2)": [72, 77, 93, 118, 126, 128, 154, 158, 169, 185, 190, 199, 204, 209, 215, 229, 229, 230, 240, 250, 259, 270, 284, 295, 298, 303, 335, 343, 354, 358, 370, 384, 385, 393, 401, 409, 672, 676, 685, 715, 720, 720, 727, 735, 842, 842, 850, 877, 1095, 1102, 1113, 1124, 1378, 1394, 1429, 1470, 1474, 1493, 1555, 1566], "q = (1/2, 1/2, 1/2)": [80, 86, 107, 119, 135, 149, 157, 167, 174, 177, 190, 200, 209, 216, 223, 233, 241, 245, 248, 260, 279, 285, 293, 300, 304, 311, 323, 329, 345, 354, 361, 364, 373, 386, 393, 400, 672, 677, 687, 718, 718, 726, 728, 731, 836, 848, 850, 876, 1097, 1100, 1115, 1124, 1372, 1389, 1418, 1459, 1478, 1489, 1542, 1606], "q = (1, 0, 1/2) ≡ (0, 1, 1/2)": [81, 88, 110, 142, 151, 158, 163, 164, 181, 183, 201, 202, 204, 215, 218, 222, 255, 266, 270, 271, 278, 282, 283, 293, 319, 322, 329, 330, 339, 345, 345, 350, 367, 377, 398, 401, 674, 679, 687, 719, 719, 724, 730, 732, 840, 840, 850, 876, 1098, 1101, 1115, 1127, 1350, 1388, 1423, 1446, 1480, 1494, 1567, 1594]}, "dispersion_cm-1": {"(ζ, 0, 0)": {"ζ = 0": [0, 0, 0, 93, 99, 106, 149, 160, 166, 170, 179, 185, 188, 197, 202, 211, 229, 230, 238, 255, 267, 273, 276, 280, 301, 311, 315, 353, 365, 366, 387, 388, 391, 397, 397, 410, 670, 672, 682, 714, 718, 718, 729, 733, 835, 847, 849, 875, 1095, 1101, 1113, 1124, 1375, 1394, 1401, 1472, 1473, 1510, 1519, 1547], "ζ = 1/2*": [68, 75, 93, 116, 131, 146, 151, 154, 166, 177, 182, 188, 194, 204, 212, 217, 238, 242, 248, 263, 266, 268, 284, 295, 299, 312, 331, 343, 352, 366, 369, 376, 391, 398, 400, 405, 670, 678, 681, 716, 719, 721, 730, 733, 841, 844, 850, 877, 1099, 1100, 1116, 1123, 1369, 1400, 1411, 1470, 1478, 1528, 1538, 1550], "ζ = 1": [67, 79, 94, 101, 141, 149, 162, 170, 175, 177, 193, 204, 209, 212, 219, 234, 235, 251, 252, 269, 283, 289, 293, 303, 305, 310, 324, 336, 338, 345, 361, 364, 372, 393, 395, 400, 676, 676, 682, 718, 719, 728, 728, 729, 836, 846, 850, 876, 1099, 1101, 1116, 1125, 1350, 1392, 1436, 1464, 1482, 1523, 1539, 1587]}, "(0, ζ, 0)": {"ζ = 0": [0, 0, 0, 93, 99, 106, 149, 160, 166, 170, 179, 185, 188, 197, 202, 211, 229, 230, 238, 255, 267, 273, 276, 280, 301, 311, 315, 353, 365, 366, 387, 388, 391, 397, 397, 410, 670, 672, 682, 714, 718, 718, 729, 733, 835, 847, 849, 875, 1095, 1101, 1113, 1124, 1375, 1394, 1401, 1472, 1473, 1510, 1519, 1547], "ζ = 1/2*": [49, 68, 86, 94, 119, 152, 158, 163, 165, 177, 180, 195, 199, 208, 216, 218, 234, 244, 247, 259, 259, 268, 288, 292, 299, 312, 319, 343, 361, 363, 369, 379, 388, 394, 396, 404, 673, 674, 683, 717, 717, 721, 730, 730, 836, 846, 850, 876, 1097, 1101, 1115, 1123, 1363, 1397, 1418, 1471, 1478, 1521, 1536, 1551], "ζ = 1": [67, 79, 94, 101, 141, 149, 162, 170, 175, 177, 193, 204, 209, 212, 219, 234, 235, 251, 252, 269, 283, 289, 293, 303, 305, 310, 324, 336, 338, 345, 361, 364, 372, 393, 395, 400, 676, 676, 682, 718, 719, 728, 728, 729, 836, 846, 850, 876, 1099, 1101, 1116, 1125, 1350, 1392, 1436, 1464, 1482, 1523, 1539, 1587]}, "(0, 0, ζ)": {"ζ = 0": [0, 0, 0, 93, 99, 106, 149, 160, 166, 170, 179, 185, 188, 197, 202, 211, 229, 230, 238, 255, 267, 273, 276, 280, 301, 311, 315, 353, 365, 366, 387, 388, 391, 397, 397, 410, 670, 672, 682, 714, 718, 718, 729, 733, 835, 847, 849, 875, 1095, 1101, 1113, 1124, 1375, 1394, 1401, 1472, 1473, 1510, 1519, 1547], "ζ = 1/4*": [46, 54, 90, 102, 107, 139, 144, 159, 166, 169, 188, 190, 194, 202, 207, 222, 227, 229, 239, 252, 265, 269, 279, 287, 305, 308, 320, 350, 359, 367, 380, 387, 391, 394, 398, 407, 670, 674, 683, 716, 718, 719, 728, 734, 837, 845, 850, 876, 1095, 1102, 1113, 1123, 1377, 1394, 1415, 1471, 1473, 1498, 1541, 1556], "ζ = 1/2": [72, 77, 93, 118, 126, 128, 154, 158, 169, 185, 190, 199, 204, 209, 215, 229, 229, 230, 240, 250, 259, 270, 284, 295, 298, 303, 335, 343, 354, 358, 370, 384, 385, 393, 401, 409, 672, 676, 685, 715, 720, 720, 727, 735, 842, 842, 850, 877, 1095, 1102, 1113, 1124, 1378, 1394, 1429, 1470, 1474, 1493, 1555, 1566]}}, "density_of_states": {"bin_width_cm-1": 100, "percent_of_modes": [5, 16, 20, 18, 2, 0, 5, 8, 7, 0, 2, 4, 0, 3, 6, 4, 0]}, "mean_frequency_cm-1": 570, "mean_frequency_by_element_cm-1": {"Ag": 112, "Mg": 312, "C": 1010, "O": 526}, "debye_temperature_of_the_mean_frequency_K": 1093, "widest_gap_cm-1": 258, "branch_groups": [{"branches": 36, "range_cm-1": [0, 410], "kinetic_energy_percent": {"O": 60, "Mg": 25}}, {"branches": 3, "range_cm-1": [668, 687], "kinetic_energy_percent": {"O": 90}}, {"branches": 5, "range_cm-1": [714, 735], "kinetic_energy_percent": {"O": 90}}, {"branches": 3, "range_cm-1": [835, 850], "kinetic_energy_percent": {"C": 77, "O": 23}}, {"branches": 1, "range_cm-1": [875, 878], "kinetic_energy_percent": {"C": 76, "O": 23}}, {"branches": 2, "range_cm-1": [1095, 1102], "kinetic_energy_percent": {"O": 98}}, {"branches": 1, "range_cm-1": [1113, 1116], "kinetic_energy_percent": {"O": 99}}, {"branches": 1, "range_cm-1": [1122, 1127], "kinetic_energy_percent": {"O": 99}}, {"branches": 1, "range_cm-1": [1350, 1379], "kinetic_energy_percent": {"C": 70, "O": 29}}, {"branches": 2, "range_cm-1": [1388, 1436], "kinetic_energy_percent": {"C": 72, "O": 28}}, {"branches": 5, "range_cm-1": [1446, 1607], "kinetic_energy_percent": {"C": 71, "O": 29}}], "zero_point_energy_meV_per_atom": 106.0, "vibrational_free_energy_meV_per_atom": {"50 K": 106, "100 K": 105, "200 K": 98, "298 K": 85, "600 K": 16, "1000 K": -124}, "vibrational_entropy_J_per_K_mol_atoms": {"50 K": 0.8, "100 K": 3.5, "200 K": 9.8, "298 K": 15.3, "600 K": 27.9, "1000 K": 39.1}, "isochoric_heat_capacity_J_per_K_mol_atoms": {"50 K": 1.9, "100 K": 6.3, "200 K": 12.1, "298 K": 15.3, "600 K": 20.5, "1000 K": 23.0}, "isochoric_specific_heat_at_298_K_J_per_g_K": 0.729, "mean_on_site_force_constant_N_per_m": {"Ag": 105, "Mg": 155, "C": 890, "O": 407}, "rms_displacement_along_one_axis_at_298_K_Å": {"Ag": 0.092, "Mg": 0.077, "C": 0.074, "O": 0.092}, "rms_displacement_along_one_axis_at_0_K_Å": {"Ag": 0.041, "Mg": 0.051, "C": 0.05, "O": 0.059}, "rms_displacement_by_axis_at_298_K_Å": {"Ag": {"a": 0.089, "b": 0.099, "c": 0.083}, "Mg": {"a": 0.078, "b": 0.075, "c": 0.076}, "C": {"a": 0.075, "b": 0.074, "c": 0.071}, "O": {"a": 0.094, "b": 0.086, "c": 0.087}}}, "structure": {"cell": {"a": 7.504, "b": 9.54, "c": 6.069, "beta": 111.6}, "sites": [["Ag", "2a", 0, 0, 0], ["Mg", "2a", 0, 0.4223, 0], ["Mg", "4c", 0.227, 0.7393, 0.5423], ["C", "2b", 0, 0.0073, 0.5], ["C", "2b", 0, 0.4666, 0.5], ["C", "4c", 0.229, 0.697, 0.0447], ["O", "2b", 0, 0.6012, 0.5], ["O", "2b", 0, 0.8742, 0.5], ["O", "4c", 0.0676, 0.3993, 0.3648], ["O", "4c", 0.0816, 0.0755, 0.3805], ["O", "4c", 0.1783, 0.7609, 0.194], ["O", "4c", 0.2044, 0.2629, 0.0923], ["O", "4c", 0.2171, 0.561, 0.0286]], "relaxed_in": "r²SCAN", "starting_structure": "a calculated one from the Alexandria database"}, "ground_state": {"method": "r²SCAN", "program": "dft", "energy_above_hull_meV_per_atom": 22, "magnetic_order": "antiferromagnetic", "kind_of_order_is_decided_in_this_method": false}, "notes_on_the_results": {"notes": ["For the interpolation, each force constant is shared among its pair's periodic images, with weights that fall as the seventh power of their distance, and the shares are then adjusted to meet Born and Huang's conditions of rotational invariance and zero stress. That leaves the modes at the superlattice's own wavevectors as they were calculated.", "No Born charges could be had, so the LO–TO splitting is left out near Γ, and the top of each band of modes may be too low. So may the highest frequency, and any gap between the bands may be too wide or not be real.", "The zone's boundary is listed only where a wave doubles the cell. The softest mode there has 57% of its kinetic energy on Ag and 32% on O. Ag moves furthest.", "The forces are those of its calculated antiferromagnetic order at 0 K.", "The dispersion's lines are in the reciprocal axes of the conventional cell, and run from Γ up to the wave that doubles the primitive cell. A point with * is interpolated, which is least sure for the lowest branches, and can make a real mode imaginary, or an imaginary one real. Without the LO–TO splitting, its longitudinal modes may be too low at ζ = 0, and any interpolated point is less sure.", "The remaining notes are on the crystal's structure and ground state.", "The crystal's relaxation began in space group R32 with 20 atoms in the primitive cell, and didn't keep that symmetry.", "The magnetic order is undecided, since the states that were compared may fill their orbitals differently.", "Against the structure on which the magnetic orders were first compared, the lowest one's relaxation shifts atoms by up to 0.26 Å.", "Without a U, the gap in r²SCAN of a compound with moments on an open d shell can be several times too narrow."]}, "run_times": {"this_property": ["r²SCAN single point, 282 runs (spin-polarised): from 50 s (40 atoms, 160 k-points) to 4.0 min (80 atoms, 80 k-points) on 16 vCPUs (AMD EPYC), summing to 10 h.", "PBEsol+U single point, 2 runs (40 atoms, 24 k-points, spin-polarised): 16 to 18 s each on 16 vCPUs (AMD EPYC).", "PBEsol+U search for the lowest filling of the orbitals (40 atoms, 9 k-points, spin-polarised, light settings): 43 s on 4 vCPUs (AMD EPYC).", "PBEsol+U relaxation, 4 runs (40 atoms, spin-polarised): from 88 s (108 k-points, 3 steps) to 3.8 min (60 k-points, 16 steps) on 16 vCPUs (AMD EPYC), summing to 12 min.", "PBEsol+U single point with band energies (40 atoms, 224 k-points, bands at 348 k-points, spin-polarised): 4.9 min on 16 vCPUs (AMD EPYC).", "phonopy, phonon spectrum and thermal properties from given force constants (20 atoms): 3 s on 4 vCPUs (AMD EPYC).", "phonopy, phonon spectrum and thermal properties from given force constants (20 atoms): 6 s on 1 vCPU (Intel Xeon).", "phonopy, phonon density of states from given force constants (20 atoms): 2 s on 1 vCPU (Intel Xeon).", "phonopy, phonon dispersion from given force constants (20 atoms): 1 s on 1 vCPU (Intel Xeon).", "Together these used 168 vCPU-hours."]}}